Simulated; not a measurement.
{"formula": "YZnAsO", "space_group": "R-3m", "property": "electric field gradients and quadrupole couplings", "method": {"name": "r²SCAN", "program": "dft", "known_error": "In our tests on 74 crystals, 83 quadrupole couplings of various elements lay typically 10% from the measured ones, and within 25% four times in five, though small ones can be far off."}, "notes": ["The gradients are for atoms at rest. Vzz is the tensor's principal value of largest size. A coupling is the size of eQVzz/h, for the isotope's tabulated quadrupole moment Q (Stone, IAEA, INDC(NDS)-0833, 2021).", "The remaining notes are on the crystal's structure and ground state.", "The gap in r²SCAN is typically 20 to 30% too narrow, by our tests."], "caution": "The crystal's structure or ground state is in some doubt; see the notes after the results.", "values": {"sites": {"Y": {"Vzz_1e21_V_per_m2": -1.81, "asymmetry": 0.0}, "Zn": {"Vzz_1e21_V_per_m2": 3.2, "asymmetry": 0.0, "isotope": "67Zn", "quadrupole_coupling_size_MHz": 9.44, "highest_NQR_line_MHz": 2.83}, "As": {"Vzz_1e21_V_per_m2": 4.19, "asymmetry": 0.0, "Vzz_axis": "along c (towards a neighbouring Zn)", "isotope": "75As", "quadrupole_coupling_size_MHz": 31.5, "highest_NQR_line_MHz": 15.7}, "O": {"Vzz_1e21_V_per_m2": -2.26, "asymmetry": 0.0, "isotope": "17O", "quadrupole_coupling_size_MHz": 1.4, "highest_NQR_line_MHz": 0.419}}}, "structure": {"cell": {"a": 3.949, "c": 30.893}, "sites": [["Y", "6c", 0, 0, 0.1219], ["Zn", "6c", 0, 0, 0.3047], ["As", "6c", 0, 0, 0.3894], ["O", "6c", 0, 0, 0.1939]], "relaxed_in": "r²SCAN", "starting_structure": "a calculated one from the Alexandria database"}, "ground_state": {"method": "r²SCAN", "program": "dft", "energy_above_hull_meV_per_atom": 10, "magnetic_order": "none"}, "notes_on_the_results": {"notes": ["By Löwdin's projections, As's p orbital along the axis of Vzz holds 1.51 electrons, and the two across it 1.54 each on average. These counts move charge from anions to cations, so they compare only between sites with like neighbours, and to about 0.03 electron. In our tests an imbalance of under 0.2 electron followed the gradient poorly.", "The remaining notes are on the crystal's structure and ground state.", "The crystal lies 10 meV per atom above another structure of this formula, one from the Materials Project in space group P4/nmm."]}, "run_times": {"this_property": ["r²SCAN single point with electric field gradients (8 atoms, 338 k-points): 9 s on 4 vCPUs (AMD EPYC).", "r²SCAN single point (8 atoms, 338 k-points): 11 s on 4 vCPUs (AMD EPYC).", "Together these used 80 vCPU-seconds."]}}